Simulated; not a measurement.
{"material": "monolayer WS₂ on PtTe₂", "family": "contacts to monolayer semiconductors", "design": {"channel": "WS2", "contact": "PtTe2", "face": null}, "system": "monolayer WS₂ on PtTe₂", "channel": "WS₂", "contact": "PtTe₂", "contact_structure": "1T", "contact_face": "(0001)", "method": "One unstrained sheet on a slab of the contact, relaxed in r²SCAN+rVV10 by our DFT code, with 0.1 eV of Gaussian smearing, from a structure that the learned potential PET-MAD had chosen and relaxed. The free sheet's HSE06 band edges, with spin–orbit shifts from r²SCAN in VASP, are placed by the electrostatic potential at the sheet's innermost atoms. The values are the cells' weighted mean.", "check_against_measurements": {"summary": "Against published spectra of 18 monolayers on clean conductors (such as those of Bruix et al.), hole barriers were 0.20 eV off (root mean square, and 0.64 at worst), and the change from one channel to another 0.13 eV off, while three monolayer transistors' electron barriers (Xing et al. and Liu et al.) were 0.16 to 0.63 eV under the calculated ones. The change from one contact to another is much less sure: in those spectra it was 0.23 eV off, no better than predicting no change (0.20), and in devices, mostly of thicker flakes that were calculated as one sheet, it was 0.34 eV off against 0.42, a gain that rests on one laboratory's series, with only 5 of 14 large calculated changes measured at half their size or more. One more measured contact gave no result, as its relaxation didn't settle. A later comparison, with one spectrum each of MoSSe, WSSe, PtTe₂, phosphorene, arsenene and PbI₂ (such as that of Sakano et al.), was worse: their hole barriers were 0.38 eV off (0.73 for phosphorene), and a change of channel 0.41 eV, against 0.73 for predicting none. Beyond those, only the dichalcogenides of Mo and W, PtSe₂, InSe and GaSe were compared. The other properties, the metallic compounds and most of the other contacts weren't.", "properties": {"electron barrier": {"bar": "missed, with an error of 0.23 eV in a change of contact in spectra, against 0.20 for predicting no change, though it met the bar in devices and, over all the spectra, for a change of channel", "least_change_taken_as_resolved": "0.45 eV"}, "hole barrier": {"bar": "missed, with an error of 0.23 eV in a change of contact in spectra, against 0.20 for predicting no change, though it met the bar in devices and, over all the spectra, for a change of channel", "least_change_taken_as_resolved": "0.45 eV"}}, "failed": {"a barrier's change between two contacts, against spectra": "an error in a change of 0.23 eV, against a bar of 0.40 and 0.20 for predicting no change, though it beat that against devices"}}, "limits": "This is an ideal, clean and static contact to an undoped sheet, unlike a metal that is evaporated straight onto one. The free sheet's edges are moved rigidly, which leaves out the contact's screening of the gap and the mixing of their states. Barriers read from transistors can be far lower. Only Fe, Co and Ni have spin, and no charge density wave is looked for. The sheet can shift one thin slab's work function by up to about 0.3 eV.", "definitions": "The electron barrier is the sheet's conduction edge less the Fermi level, and the hole barrier the Fermi level less its valence edge. The spacing is between the two facing planes of atoms. The work of separation parts the two without letting either relax.", "free_sheet": {"lattice_A": [3.17, 3.17], "ionisation_energy_eV": 5.89, "electron_affinity_eV": 3.823}, "values": {"electron_barrier_eV": 0.627, "hole_barrier_eV": 1.439, "work_function_of_slab_underside_eV": 4.387, "vacuum_level_change_on_adding_sheet_eV": 0.075, "rigid_work_of_separation_J_per_m2": 0.278, "spacing_between_outer_planes_A": 3.496}, "cells": [{"contact_thickness": "2 layers", "contact_strains": [-0.0032, -0.0032], "area_A2": 182.7, "weight": 1, "values": {"electron_barrier_eV": 0.627, "hole_barrier_eV": 1.439, "work_function_of_slab_underside_eV": 4.387, "vacuum_level_change_on_adding_sheet_eV": 0.075, "rigid_work_of_separation_J_per_m2": 0.278, "spacing_between_outer_planes_A": 3.496}, "largest_force_eV_per_A": 0.026, "structure_from_learned_potential": {"cell_A": [[-4.754, 13.725, 0.0], [-9.509, -10.98, 0.0], [0.0, 0.0, 28.95]], "symbols": ["W", "S", "S", "W", "S", "S", "W", "S", "S", "W", "S", "S", "W", "S", "S", "W", "S", "S", "W", "S", "S", "W", "S", "S", "W", "S", "S", "W", "S", "S", "W", "S", "S", "W", "S", "S", "W", "S", "S", "W", "S", "S", "W", "S", "S", "W", "S", "S", "W", "S", "S", "W", "S", "S", "W", "S", "S", "W", "S", "S", "W", "S", "S", "Te", "Te", "Te", "Te", "Te", "Te", "Te", "Te", "Te", "Te", "Te", "Te", "Te", "Pt", "Pt", "Pt", "Pt", "Pt", "Pt", "Pt", "Pt", "Pt", "Pt", "Pt", "Pt", "Pt", "Te", "Te", "Te", "Te", "Te", "Te", "Te", "Te", "Te", "Te", "Te", "Te", "Te", "Te", "Te", "Te", "Te", "Te", "Te", "Te", "Te", "Te", "Te", "Te", "Te", "Te", "Pt", "Pt", "Pt", "Pt", "Pt", "Pt", "Pt", "Pt", "Pt", "Pt", "Pt", "Pt", "Pt", "Te", "Te", "Te", "Te", "Te", "Te", "Te", "Te", "Te", "Te", "Te", "Te", "Te"], "positions_A": [[-20.467, -7.082, 20.312], [-20.478, -5.24, 21.856], [-20.45, -5.266, 18.73], [-22.052, -4.339, 20.274], [-22.054, -2.511, 21.836], [-22.051, -2.505, 18.708], [-23.638, -1.594, 20.278], [-23.651, 0.223, 21.86], [-23.624, 0.254, 18.735], [-25.222, 1.153, 20.292], [-25.246, 2.973, 21.871], [-25.193, 2.997, 18.746], [-18.881, -4.339, 20.302], [-18.885, -2.5, 21.848], [-18.88, -2.517, 18.721], [-20.469, -1.593, 20.282], [-20.469, 0.217, 21.874], [-20.472, 0.262, 18.749], [-22.055, 1.152, 20.329], [-22.068, 2.964, 21.926], [-22.037, 3.006, 18.807], [-23.638, 3.898, 20.352], [-23.66, 5.733, 21.914], [-23.606, 5.724, 18.795], [-17.299, -1.595, 20.282], [-17.286, 0.226, 21.856], [-17.316, 0.247, 18.73], [-18.886, 1.151, 20.324], [-18.868, 2.962, 21.92], [-18.906, 3.002, 18.799], [-20.469, 3.896, 20.391], [-20.465, 5.734, 21.95], [-20.468, 5.716, 18.832], [-22.051, 6.642, 20.375], [-22.059, 8.499, 21.898], [-22.038, 8.439, 18.776], [-15.716, 1.151, 20.284], [-15.695, 2.969, 21.865], [-15.738, 2.993, 18.74], [-17.301, 3.894, 20.342], [-17.273, 5.728, 21.905], [-17.327, 5.718, 18.784], [-18.882, 6.639, 20.368], [-18.872, 8.495, 21.895], [-18.89, 8.438, 18.772], [-20.466, 9.384, 20.322], [-20.464, 11.234, 21.852], [-20.469, 11.193, 18.726], [-12.544, 1.153, 20.286], [-12.554, 2.978, 21.855], [-12.53, 2.987, 18.729], [-14.13, 3.895, 20.286], [-14.117, 5.726, 21.847], [-14.14, 5.723, 18.721], [-15.714, 6.639, 20.305], [-15.704, 8.476, 21.854], [-15.723, 8.46, 18.728], [-17.297, 9.384, 20.3], [-17.303, 11.223, 21.847], [-17.29, 11.207, 18.721], [-18.883, 12.13, 20.274], [-18.885, 13.957, 21.839], [-18.882, 13.966, 18.711], [0.005, 0.011, 15.367], [-2.171, 3.4, 15.352], [-4.004, -0.216, 15.359], [-5.849, -3.807, 15.353], [-7.684, -7.374, 15.347], [-4.379, 6.782, 15.36], [-6.214, 3.186, 15.355], [-8.047, -0.436, 15.357], [-9.865, -4.008, 15.353], [-6.579, 10.142, 15.367], [-8.424, 6.569, 15.358], [-10.262, 2.968, 15.36], [-12.073, -0.63, 15.368], [-2.066, 1.065, 13.97], [-4.262, 4.45, 13.97], [-6.09, 0.851, 13.979], [-7.919, -2.741, 13.956], [-9.748, -6.321, 13.944], [-6.458, 7.824, 13.97], [-8.293, 4.234, 13.974], [-10.119, 0.64, 13.975], [-11.942, -2.943, 13.964], [-3.894, -2.53, 13.966], [-5.728, -6.115, 13.949], [-12.316, 4.02, 13.959], [-4.63, 11.411, 13.973], [-1.948, -1.257, 12.604], [-4.145, 2.123, 12.61], [-5.967, -1.467, 12.601], [-7.798, -5.057, 12.576], [-9.634, -8.649, 12.588], [-6.341, 5.498, 12.608], [-8.166, 1.908, 12.614], [-9.992, -1.677, 12.598], [-2.318, 5.717, 12.59], [-8.528, 8.875, 12.593], [-10.363, 5.282, 12.592], [-12.191, 1.695, 12.603], [-4.51, 9.09, 12.603], [0.0, 0.0, 9.767], [-2.194, 3.378, 9.767], [-4.023, -0.211, 9.767], [-5.852, -3.801, 9.767], [-7.68, -7.39, 9.767], [-4.389, 6.757, 9.767], [-6.217, 3.167, 9.767], [-8.046, -0.422, 9.767], [-9.874, -4.012, 9.767], [-6.583, 10.135, 9.767], [-8.412, 6.546, 9.767], [-10.24, 2.956, 9.767], [-12.069, -0.633, 9.767], [-2.072, 1.056, 8.393], [-4.267, 4.434, 8.393], [-6.095, 0.845, 8.393], [-7.924, -2.745, 8.393], [-9.752, -6.334, 8.393], [-6.461, 7.812, 8.393], [-8.29, 4.223, 8.393], [-10.118, 0.633, 8.393], [-11.947, -2.956, 8.393], [-3.901, -2.534, 8.393], [-5.73, -6.123, 8.393], [-12.312, 4.012, 8.393], [-4.632, 11.402, 8.393], [-1.95, -1.267, 7.0], [-4.145, 2.112, 7.0], [-5.973, -1.478, 7.0], [-7.802, -5.068, 7.0], [-9.63, -8.657, 7.0], [-6.339, 5.49, 7.0], [-8.168, 1.9, 7.0], [-9.996, -1.689, 7.0], [-2.316, 5.701, 7.0], [-8.533, 8.868, 7.0], [-10.362, 5.279, 7.0], [-12.191, 1.689, 7.0], [-4.51, 9.079, 7.0]]}, "structure_after_dft": {"cell_A": [[-4.754, 13.725, 0.0], [-9.509, -10.98, 0.0], [0.0, 0.0, 28.95]], "symbols": ["W", "S", "S", "W", "S", "S", "W", "S", "S", "W", "S", "S", "W", "S", "S", "W", "S", "S", "W", "S", "S", "W", "S", "S", "W", "S", "S", "W", "S", "S", "W", "S", "S", "W", "S", "S", "W", "S", "S", "W", "S", "S", "W", "S", "S", "W", "S", "S", "W", "S", "S", "W", "S", "S", "W", "S", "S", "W", "S", "S", "W", "S", "S", "Te", "Te", "Te", "Te", "Te", "Te", "Te", "Te", "Te", "Te", "Te", "Te", "Te", "Pt", "Pt", "Pt", "Pt", "Pt", "Pt", "Pt", "Pt", "Pt", "Pt", "Pt", "Pt", "Pt", "Te", "Te", "Te", "Te", "Te", "Te", "Te", "Te", "Te", "Te", "Te", "Te", "Te", "Te", "Te", "Te", "Te", "Te", "Te", "Te", "Te", "Te", "Te", "Te", "Te", "Te", "Pt", "Pt", "Pt", "Pt", "Pt", "Pt", "Pt", "Pt", "Pt", "Pt", "Pt", "Pt", "Pt", "Te", "Te", "Te", "Te", "Te", "Te", "Te", "Te", "Te", "Te", "Te", "Te", "Te"], "positions_A": [[-20.471, -7.084, 20.269], [-20.484, -5.243, 21.814], [-20.457, -5.266, 18.687], [-22.058, -4.34, 20.233], [-22.06, -2.513, 21.794], [-22.059, -2.505, 18.664], [-23.645, -1.595, 20.238], [-23.656, 0.222, 21.818], [-23.634, 0.253, 18.691], [-25.229, 1.152, 20.251], [-25.251, 2.971, 21.829], [-25.202, 2.995, 18.702], [-18.886, -4.34, 20.261], [-18.892, -2.502, 21.807], [-18.885, -2.517, 18.679], [-20.475, -1.594, 20.24], [-20.477, 0.216, 21.831], [-20.477, 0.261, 18.706], [-22.061, 1.153, 20.284], [-22.075, 2.962, 21.88], [-22.043, 3.007, 18.76], [-23.643, 3.898, 20.306], [-23.666, 5.73, 21.869], [-23.612, 5.724, 18.747], [-17.304, -1.595, 20.243], [-17.294, 0.225, 21.818], [-17.321, 0.247, 18.69], [-18.892, 1.151, 20.282], [-18.875, 2.961, 21.878], [-18.912, 3.002, 18.757], [-20.475, 3.896, 20.347], [-20.472, 5.732, 21.908], [-20.474, 5.716, 18.79], [-22.056, 6.64, 20.332], [-22.066, 8.496, 21.857], [-22.044, 8.44, 18.734], [-15.721, 1.15, 20.246], [-15.7, 2.967, 21.826], [-15.745, 2.991, 18.7], [-17.307, 3.893, 20.302], [-17.28, 5.725, 21.864], [-17.335, 5.717, 18.742], [-18.889, 6.637, 20.329], [-18.879, 8.492, 21.856], [-18.899, 8.437, 18.733], [-20.472, 9.383, 20.283], [-20.471, 11.232, 21.814], [-20.475, 11.193, 18.686], [-12.55, 1.151, 20.245], [-12.558, 2.977, 21.814], [-12.538, 2.985, 18.686], [-14.135, 3.893, 20.247], [-14.122, 5.724, 21.807], [-14.149, 5.721, 18.679], [-15.721, 6.636, 20.264], [-15.709, 8.474, 21.814], [-15.733, 8.459, 18.687], [-17.305, 9.382, 20.261], [-17.308, 11.221, 21.809], [-17.301, 11.205, 18.68], [-18.889, 12.129, 20.237], [-18.89, 13.956, 21.801], [-18.89, 13.964, 18.671], [-0.007, -0.01, 15.219], [-2.188, 3.375, 15.21], [-4.022, -0.233, 15.211], [-5.866, -3.822, 15.208], [-7.693, -7.396, 15.211], [-4.394, 6.758, 15.216], [-6.23, 3.16, 15.205], [-8.062, -0.454, 15.208], [-9.879, -4.026, 15.21], [-6.593, 10.123, 15.222], [-8.435, 6.544, 15.211], [-10.267, 2.945, 15.211], [-12.086, -0.648, 15.222], [-2.079, 1.044, 13.824], [-4.275, 4.426, 13.827], [-6.106, 0.828, 13.828], [-7.935, -2.761, 13.811], [-9.76, -6.344, 13.811], [-6.472, 7.803, 13.825], [-8.305, 4.213, 13.824], [-10.133, 0.618, 13.825], [-11.956, -2.966, 13.821], [-3.91, -2.55, 13.821], [-5.743, -6.135, 13.811], [-12.326, 4.0, 13.818], [-4.644, 11.39, 13.826], [-1.96, -1.279, 12.479], [-4.155, 2.1, 12.484], [-5.982, -1.492, 12.476], [-7.812, -5.08, 12.462], [-9.641, -8.668, 12.471], [-6.35, 5.48, 12.483], [-8.18, 1.887, 12.483], [-10.008, -1.701, 12.474], [-2.328, 5.691, 12.473], [-8.541, 8.854, 12.472], [-10.376, 5.266, 12.472], [-12.203, 1.676, 12.479], [-4.521, 9.069, 12.48], [0.0, 0.0, 9.892], [-2.194, 3.378, 9.892], [-4.023, -0.211, 9.892], [-5.852, -3.801, 9.892], [-7.68, -7.39, 9.892], [-4.389, 6.757, 9.892], [-6.217, 3.167, 9.892], [-8.046, -0.422, 9.892], [-9.874, -4.012, 9.892], [-6.583, 10.135, 9.892], [-8.412, 6.546, 9.892], [-10.24, 2.956, 9.892], [-12.069, -0.633, 9.892], [-2.072, 1.056, 8.546], [-4.267, 4.434, 8.546], [-6.095, 0.845, 8.546], [-7.924, -2.745, 8.546], [-9.752, -6.334, 8.546], [-6.461, 7.812, 8.546], [-8.29, 4.223, 8.546], [-10.118, 0.633, 8.546], [-11.947, -2.956, 8.546], [-3.901, -2.534, 8.546], [-5.73, -6.123, 8.546], [-12.312, 4.012, 8.546], [-4.632, 11.402, 8.546], [-1.95, -1.267, 7.153], [-4.145, 2.112, 7.153], [-5.973, -1.478, 7.153], [-7.802, -5.068, 7.153], [-9.63, -8.657, 7.153], [-6.339, 5.49, 7.153], [-8.168, 1.9, 7.153], [-9.996, -1.689, 7.153], [-2.316, 5.701, 7.153], [-8.533, 8.868, 7.153], [-10.362, 5.279, 7.153], [-12.191, 1.689, 7.153], [-4.51, 9.079, 7.153]]}}], "run_times": ["starting structure from the learned potential PET-MAD (141 atoms): 97 s on 16 vCPUs (Intel Xeon).", "r²SCAN+rVV10 relaxation in our DFT code (141 atoms): 981 s on 60 vCPUs (AMD EPYC).", "r²SCAN+rVV10 single point in our DFT code (141 atoms): 187 s on 60 vCPUs (AMD EPYC).", "r²SCAN+rVV10 single points on the whole and its two parts in our DFT code (141 atoms): 217 s on 60 vCPUs (AMD EPYC)."]}